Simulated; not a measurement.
{"formula": "Ca2O(OH)2", "space_group": "P-3m1", "property": "band gap", "method": {"name": "HSE06, without phonons or spin–orbit coupling, but for the values that name the coupling", "program": "dft", "known_error": "In our tests on crystals other than halides to which it gave 4 to 6 eV, HSE06 missed 14 measured band gaps by 0.4 eV on average, nearly always too narrow, and 28 edges of absorption by as much, either way."}, "values": {"band_gap_eV": 5.66, "gap_type": "direct", "valence_top_at": "Γ", "conduction_bottom_at": "Γ", "least_direct_gap_eV": 5.66, "band_gap_with_spin_orbit_eV": 5.65}, "structure": {"cell": {"a": 3.467, "c": 7.879}, "sites": [["Ca", "2d", "1/3", "2/3", 0.1741], ["O", "1a", 0, 0, 0], ["O", "2d", "1/3", "2/3", 0.6762], ["H", "2d", "1/3", "2/3", 0.5542]], "relaxed_in": "r²SCAN+rVV10", "starting_structure": "a calculated one, made by putting other elements into a structure from the Materials Project or the Crystallography Open Database and relaxing it with the learned potential PET-OMat"}, "ground_state": {"method": "r²SCAN+rVV10", "program": "dft", "energy_above_hull_meV_per_atom": 29, "band_gap_eV": 4.56, "magnetic_order": "none"}, "notes_on_the_results": {"notes": ["The gap with spin–orbit coupling is HSE06's, less the 0.01 eV that the coupling takes from the gap in r²SCAN on this structure."]}, "run_times": {"this_property": ["HSE06 single point with band energies (7 atoms, 81 k-points, bands at 3 k-points): 5 s on 16 vCPUs (AMD EPYC).", "r²SCAN single point, 2 runs (7 atoms): 5 s (144 k-points) and 6 s (540 k-points) on 4 vCPUs (Intel Xeon).", "r²SCAN single point with band energies, 2 runs (7 atoms, 144 k-points): 5 s (bands at 4 k-points) and 6 s (bands at 100 k-points) on 4 vCPUs (Intel Xeon).", "r²SCAN+SOC single point with band energies (7 atoms, 144 k-points, with a search for the band edges over many further k-points): 4 s on 16 vCPUs (AMD EPYC).", "Together these used 3.9 vCPU-minutes.", "Of these, the runs added for a study of the band edges with spin–orbit coupling (methods run: r²SCAN, r²SCAN+SOC) used 2.5 vCPU-minutes.", "A calculation may also rest on runs that weren't added for it."]}}